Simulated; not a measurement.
{"step": "CHC(O)CHCO* → CC(O)CHCO* + H*", "face": "Rh(100)", "about": "Part of a network of reactions for the thermal atomic layer deposition of Rh on itself. The slab was cut from the crystal at rev-vdW-DF2's lattice (a = 3.811 Å), and is 7.6 Å thick, with its lowest 60% of atoms held. In rev-vdW-DF2 its surface energy is 14% above that of the lowest face that was tried, (111). In rev-vdW-DF2's tests of this slab with Cl, CO and an adatom, a finer k-mesh than the energies' moved an energy of adsorption by up to 0.01 eV (0.6%), a wider cell (where the site was the same) by 0.007 eV (0.4%), and more held layers by 0.02 eV (1.1%), where the percentages are of those energies' mean size.", "method": "Plane-wave PAW DFT in our DFT code. rev-vdW-DF2 made the structures and vibrations, from starts that learned potentials proposed, and r²SCAN+rVV10, optB88-vdW and RPBE are single points on those structures. optB88-vdW is close kin to rev-vdW-DF2, so their agreement shows little, and RPBE has no dispersion, so it binds large fragments too weakly. A star marks what is adsorbed. Each fragment is alone in its cell on a clean face, where a film that grows is crowded and rough. Energies are electronic, with no zero-point energy unless they say so. The slab is Rh80, with its lowest 48 atoms held, in a cell of 1.16 nm² by 25 Å, with a dipole correction. Its k-mesh is 2×2 shifted for structures and 3×3 for energies, which are extrapolated from a Gaussian smearing of 0.2 eV. Each energy had a search for lower electronic states. rev-vdW-DF2's also tested for a magnet, and the other methods have spin only where it found one. Wavenumbers are with the slab held still, so by the reduced mass the stretch of a bond to one of its atoms is too low, by up to about half where that atom is much the lighter. Reactants and products are each at their lowest found, and apart, from runs that aren't among those timed here. Atoms count as bonded within 1.22 times the sum of their covalent radii plus 0.1 Å, and hollows of different stacking aren't told apart.", "search": "The learned potential PET-MAD began 18 scans and 40 guesses with the bonds half made, and refined the lowest, which it also tried at 24 other places. Another learned potential climbed from 32 copies of the lowest tops. DFT tried 4 of the lowest paths, and a lower one may exist. Moves between sites and conformers are taken to be faster than the step. One calculator jumped between all these structures, which is the likely cause of any warning on its trajectory's energy.", "known_errors": ["Against 15 barriers of small molecules on Ru, Rh, Ir and NiAl, derived from measurements (three are those of functionals that match molecular beams, one of them RPBE), the mean absolute error was 0.41 eV (46% of the mean size) in rev-vdW-DF2, 0.50 (55%) in r²SCAN+rVV10, 0.35 (39%) in optB88-vdW and 0.16 (18%) in RPBE. On average rev-vdW-DF2 put the 7 from the gas 0.56 eV (77%) too low, the 5 splittings on the surface 0.29 eV (31%) too low and the 3 recombinations 0.28 eV (22%) too high. In rev-vdW-DF2, 29 differences between them of over 0.2 eV (0.87 on average) were 58% off, and 86% had the right sign. So rev-vdW-DF2 missed our pass mark (0.2 eV and 25%, with differences under 50% off and 85% right in sign). RPBE met it. Trends between faces are barely tested. No measured case had a halogen, a precursor or a large ligand, or was on Mo or a silicide.", "A random 162 steps were searched again on PET-MAD alone, about three times as hard and from another seed. In rev-vdW-DF2 its top was over 0.1 eV lower (about 14% of a typical barrier) in 24, and that much higher in 11. Only 10 of the lower ones were converged saddles that lead to the products, and those were at most 0.5 eV lower.", "As a test of the program alone, VASP made r²SCAN+rVV10 single points on the same structures for 1099 steps of smaller fragments without spin. Its barriers differed from our DFT code's by a mean 0.004 eV (0.6% of their mean size), and by at most 0.03."], "outcome": "The top is a saddle that was converged on DFT's forces, with a negative curvature along its mode. DFT relaxations from its two sides gave the structures before and after it. Those could stop at 0.05 eV/Å, so either may be a shelf and no true minimum.", "top_above_the_reactants_eV": {"rev-vdW-DF2": 0.68, "r²SCAN+rVV10": 0.72, "optB88-vdW": 0.74, "RPBE": 0.53, "range": "0.21 eV, 31% of their mean size (0.06 eV without RPBE)"}, "reaction_energy_eV": {"rev-vdW-DF2": 0.04, "r²SCAN+rVV10": 0.02, "optB88-vdW": 0.1, "RPBE": -0.12, "range": "0.22 eV, of values near zero (0.08 eV without RPBE)", "signs": "differ, but only by RPBE's"}, "rates": {"about": "By transition-state theory, at kT/h over the highest in free energy of the top and the two sides, with no tunnelling, diffusion or count of equivalent paths. Where two fragments meet, a constant is per site, and is to be multiplied by both coverages. The adsorbate's atoms vibrate harmonically on a rigid slab, with imaginary modes and those under 50 cm⁻¹ raised to that, which understates the entropy of what is loosely bound.", "°C": [200, 300, 400], "forward": {"rev-vdW-DF2_zero_point_change_to_the_top_eV": -0.14, "rev-vdW-DF2_prefactor_over_the_top_at_300_°C_per_s": "3.6e+13", "log10_rate_constant_per_s": {"rev-vdW-DF2": [7.7, 8.8, 9.6], "r²SCAN+rVV10": [7.3, 8.5, 9.3], "optB88-vdW": [7.0, 8.3, 9.1], "RPBE": [9.3, 10.1, 10.7], "range": [2.3, 1.8, 1.6], "range_without_RPBE": [0.7, 0.5, 0.5]}}, "backward": {"rev-vdW-DF2_zero_point_change_to_the_top_eV": 0.0, "rev-vdW-DF2_prefactor_over_the_top_at_300_°C_per_s": "5.5e+12", "log10_rate_constant_per_s": {"rev-vdW-DF2": [5.9, 7.1, 8.0], "r²SCAN+rVV10": [5.3, 6.7, 7.6], "optB88-vdW": [5.9, 7.2, 8.0], "RPBE": [5.9, 7.1, 8.0], "range": [0.6, 0.5, 0.4], "range_without_RPBE": [0.6, 0.5, 0.4]}}}, "in_rev-vdW-DF2": {"apart": {"CHC(O)CHCO*": "C to 2 Rh (×2); C to 1 Rh (×2); O to 1 Rh; O to 2 Rh", "CC(O)CHCO*": "C to 4 Rh; C to 1 Rh; C to 2 Rh; O to 2 Rh", "H*": "H to 2 Rh"}, "along_the_path": {"before": {"eV_against_the_top_on_the_structures_mesh": -0.05, "parting_C1–H2_Å": 1.21, "bonded": "C to 3 Rh; H to 1 Rh; C to 1 Rh; C to 2 Rh; O to 2 Rh"}, "top": {"eV_against_the_top_on_the_structures_mesh": 0.0, "parting_C1–H2_Å": 1.46, "bonded": "C to 3 Rh; H to 1 Rh; C to 1 Rh; C to 2 Rh; O to 2 Rh"}, "after": {"eV_against_the_top_on_the_structures_mesh": -0.62, "parting_C1–H2_Å": 2.88, "bonded": "C to 4 Rh; H to 2 Rh; C to 1 Rh; C to 2 Rh; O to 2 Rh"}}, "at_the_top": {"bonds_to_the_slab_Å": {"C1–Rh(s)": [1.98, 2.11, 2.13], "H2–Rh(s)": [1.65], "C5–Rh(s)": [2.21], "C7–Rh(s)": [2.04, 2.15], "O8–Rh(s)": [2.12, 2.16]}, "own_bonds_Å": {"C1–C3": 1.51, "C3–O4": 1.22, "C3–C5": 1.47, "C5–H6": 1.09, "C5–C7": 1.43, "C7–O8": 1.33}, "bader_charge_e": -0.96, "bader_charges_e": {"C1": -0.39, "H2": 0.04, "C3": 1.0, "O4": -1.07, "C5": -0.09, "H6": 0.09, "C7": 0.45, "O8": -0.99}, "work_function_eV": {"clean": 5.37, "with_it": 5.7}, "d_band_centre_of_the_bonded_atoms_when_clean_eV": -1.69, "largest_move_of_a_slab_atom_Å": 0.23, "wavenumbers_cm-1": "535i 73 173 242 248 276 333 343 376 405 464 501 587 633 664 848 934 1055 1116 1165 1320 1633 1844 3080", "structure_Å": "C1 0.00 0.00 1.15; H2 0.90 -0.99 1.72; C3 -0.73 0.39 2.41; O4 -0.96 -0.37 3.34; C5 -1.15 1.79 2.29; H6 -1.81 2.24 3.03; C7 -0.28 2.58 1.47; O8 -0.22 3.90 1.57; Rh(s) -1.52 -0.99 0.07; Rh(s) 1.23 -1.15 0.11; Rh(s) 1.01 1.62 0.21; Rh(s) -1.73 1.70 0.16; Rh(s) -1.65 4.41 0.04; Rh(s) 1.18 4.36 0.05"}}, "run_times": ["a search for a fragment's poses with the learned potential PET-MAD (88 atoms): 1,052 s on 16 vCPUs (Intel Xeon).", "a search for a step's saddles with the learned potential PET-MAD (88 atoms): 716 s on 16 vCPUs (AMD EPYC).", "rev-vdW-DF2 search for a saddle and its ends in our DFT code, with the learned potential PET-MAD choosing the steps, 2 runs (88 atoms): 805 to 962 s each on 16 vCPUs (AMD EPYC, Intel Xeon).", "rev-vdW-DF2 relaxation of a slab in our DFT code (80 atoms): 67 s on 16 vCPUs (Intel Xeon).", "rev-vdW-DF2 single point on a slab in our DFT code, with a search for lower electronic states, 3 runs (80 to 88 atoms): 36 to 509 s each on 16 vCPUs (AMD EPYC).", "r²SCAN+rVV10 single point on a slab in our DFT code, with a search for lower electronic states, 2 runs (80 to 88 atoms): 157 to 210 s each on 16 vCPUs (AMD EPYC).", "optB88-vdW single point on a slab in our DFT code, with a search for lower electronic states, 2 runs (80 to 88 atoms): 120 to 129 s each on 16 vCPUs (Intel Xeon).", "RPBE single point on a slab in our DFT code, with a search for lower electronic states, 2 runs (80 to 88 atoms): 110 to 153 s each on 16 vCPUs (Intel Xeon).", "searches for saddles and their ends with a learned potential, and not DFT (88 atoms): 18 s on one shared H100.", "rev-vdW-DF2 force constants of an adsorbate by finite differences in our DFT code, 2 runs (88 atoms): 914 to 1,498 s each on 16 vCPUs (Intel Xeon)."]}